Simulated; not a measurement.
{"formula": "Pr3RuO7", "space_group": "Amm2", "property": "refractive index and optical absorption", "method": {"name": "r²SCAN by independent particles, moved to HSE06's gap, without excitons, local fields, phonons or spin–orbit coupling", "program": "our DFT code", "known_error": "We have no test on magnets or with 4f electrons held in the core, and in our tests on 54 other crystals with direct gaps over 1.2 eV, it missed the refractive index measured below the gap by 3% on average."}, "notes": ["In a magnet one shift for all transitions is crude, and those within an ion's own shell, which colour many such crystals, are missing. The 4f electrons of Pr are held in the core, so every transition from or to them is missing, and the real crystal can absorb light below these onsets.", "The onsets share the error of HSE06's gap. In our one test on a magnet of a 4d or 5d metal HSE06's gap was about 2 eV wider than the measured one, and in 44 magnetic insulators of 3d metals it missed by 0.7 eV on average.", "The remaining notes are on the crystal's structure and ground state.", "Pr is calculated as trivalent, with its 4f electrons held in the core, so their moment and levels are left out. Its PAW file is pslibrary's, regenerated with an added f projector that was set by agreement with VASP.", "Pr's filled 4f level can really lie above the anions' bands, and narrow the gap greatly.", "r²SCAN can choose the wrong magnetic order, or give one to a crystal that really has none."], "caution": "Some of these results are doubtful; see the notes after them.", "values": {"refractive_index_at_long_wavelengths": 2.27, "electronic_permittivity": 5.17, "refractive_index_at_589_nm": 2.42, "refractive_index_at_589_nm_by_polarisation": {"along a": 2.42, "along b": 2.44, "along c": 2.39}, "birefringence_at_long_wavelengths": 0.043, "birefringence_at_589_nm": 0.048, "abbe_number": null, "onset_of_direct_absorption_at_1_per_μm_eV": 2.68, "onset_above_band_gap_eV": 0.18, "onset_of_direct_absorption_at_10_per_μm_eV": 3.07, "direct_absorption_at_589_nm_per_μm": 0, "efficiency_of_an_ideal_solar_cell_0.5_μm_thick_by_direct_absorption_percent": 8.6}, "structure": {"cell": {"a": 7.563, "b": 11.047, "c": 7.537}, "sites": [["Pr", "4c", 0.2476, 0, 0], ["Pr", "4d", 0, 0.2177, 0.3402], ["Pr", "4e", 0.5, 0.2241, 0.7189], ["Ru", "4c", 0.2515, 0, 0.533], ["O", "2a", 0, 0, 0.4578], ["O", "2b", 0.5, 0, 0.6184], ["O", "4d", 0, 0.1329, 0.058], ["O", "4e", 0.5, 0.1306, 0], ["O", "8f", 0.2107, 0.124, 0.7196], ["O", "8f", 0.2938, 0.1259, 0.3618]], "relaxed_in": "r²SCAN", "starting_structure": "a measured one from the Crystallography Open Database"}, "ground_state": {"method": "r²SCAN", "program": "our DFT code", "energy_above_hull_meV_per_atom": 0, "magnetic_order_without_4f_moments": "antiferromagnetic"}, "notes_on_the_results": {"notes": ["Every transition is moved up by 1.29 eV, which makes the least direct gap 2.60 eV, as in HSE06. The band gap in HSE06 is 2.51 eV, and without phonons nothing is absorbed between the two.", "The transition across r²SCAN's least direct gap is forbidden or nearly so: its Kane energy 2|p|²/m is under 0.01 eV. No transition at that point up to 3.0 eV higher has a mean Kane energy of 1 eV.", "The polarisations' onsets lie close together: their spread, from where one reaches 1 per μm to where all do, is 0.04 eV.", "Up to 10 eV, the mean ε₂, smoothed, has peaks of 2.0 at 3.1 eV, 4.6 at 3.8 eV and 5.8 at 8.9 eV.", "The mean index rises by 0.1733 from 656 to 486 nm, for an Abbe number of 8.2, which doesn't count, since the crystal absorbs at or near those wavelengths.", "Sunlight (AM1.5G) offers 6.1 mA/cm² above the band gap of 2.51 eV, of which a film 500 nm thick on a mirror, with no reflection at its front, absorbs 4.3 by direct transitions. With only the radiative loss of a perfect absorber with that gap, a film's efficiency would be 8.6%.", "The order of its spins splits polarisations that the given structure makes alike, so the spread of the onsets is unsure, and the birefringence may owe something to that order.", "The remaining notes are on the crystal's structure and ground state.", "The crystal's relaxation began in space group Cmcm with 22 atoms in the primitive cell, and didn't keep that symmetry.", "The pattern of the opposed spins is in doubt, since the order that was lowest in rougher runs seems to lack a change of structure by which the ground state gained.", "Without a U, the gap in r²SCAN of a compound with moments on an open d shell can be several times too narrow.", "The ground state leaves out spin–orbit coupling, which is strong on Ru, and can change or remove the moments, and with them the order and any gap."]}, "run_times": {"this_property": ["Our DFT code, HSE06 single point with band energies (44 atoms, 12 k-points, bands at 4 k-points, spin-polarised): 11 min on 32 vCPUs (AMD EPYC).", "Our DFT code, r²SCAN single point with independent-particle optics, 2 runs (44 atoms, 96 k-points, spin-polarised): 4.5 min (1 k-point for the optics, 137 empty bands) and 88 min (213 empty bands) on 16 vCPUs (AMD EPYC).", "Together these used 31 vCPU-hours."]}}